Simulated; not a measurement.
{"formula": "Ba4OSe2S", "space_group": "Imma", "property": "refractive index and optical absorption", "method": {"name": "r²SCAN+rVV10 by independent particles, moved to HSE06's gap, without excitons, local fields, phonons or spin–orbit coupling", "program": "dft", "known_error": "In our tests on 54 crystals with direct gaps over 1.2 eV, it missed the refractive index measured below the gap by 3% on average, while Abbe numbers were about a quarter too high, and absorption near the edge was often only half the measured."}, "notes": ["The onsets share the error of HSE06's gap. In our tests on 150 semiconductors to which it gave 1 to 4 eV, HSE06 missed the measured gap by 0.3 eV on average, and was up to about 1 eV too narrow in ionic ones.", "The remaining notes are on the crystal's structure and ground state.", "The gap in r²SCAN+rVV10 is typically 20 to 30% too narrow, by our tests."], "caution": "Some of these results are doubtful; see the notes after them.", "values": {"refractive_index_at_long_wavelengths": 2.15, "electronic_permittivity": 4.64, "refractive_index_at_589_nm": 2.27, "refractive_index_at_589_nm_by_polarisation": {"along a": 2.27, "along b": 2.29, "along c": 2.26}, "birefringence_at_long_wavelengths": 0.016, "birefringence_at_589_nm": 0.025, "abbe_number": null, "onset_of_direct_absorption_at_1_per_μm_eV": 2.9, "onset_above_band_gap_eV": 0.31, "onset_of_direct_absorption_at_10_per_μm_eV": 3.33, "direct_absorption_at_589_nm_per_μm": 0, "efficiency_of_an_ideal_solar_cell_0.5_μm_thick_by_direct_absorption_percent": 6.2}, "structure": {"cell": {"a": 8.932, "b": 8.907, "c": 12.536}, "sites": [["Ba", "8h", 0, 0.0202, 0.2527], ["Ba", "8i", 0.2446, 0.25, 0.4786], ["O", "4c", 0.25, 0.25, 0.25], ["Se", "4a", 0, 0, 0], ["Se", "4d", 0.25, 0.25, 0.75], ["S", "4b", 0, 0, 0.5]], "relaxed_in": "r²SCAN+rVV10", "starting_structure": "a calculated one from the Alexandria database"}, "ground_state": {"method": "r²SCAN+rVV10", "program": "dft", "energy_above_hull_meV_per_atom": 115, "magnetic_order": "none"}, "notes_on_the_results": {"notes": ["Every transition is moved up by 0.58 eV, which makes the least direct gap 2.59 eV, as in HSE06. That is also its band gap.", "The transition across r²SCAN+rVV10's least direct gap, at Γ, is weak: its Kane energy 2|p|²/m is 0.16 eV, as a mean over polarisations (0.49 along a, 0.00 along b and 0.00 along c). The first transition at that point whose mean Kane energy is 1 eV or more lies 0.45 eV higher.", "Direct absorption that is under 1 per μm, but can still matter in a thick piece, begins at the least direct gap of 2.59 eV.", "Some polarisation reaches 1 per μm at 2.80 eV, and at 3.03 eV all of them do, a spread of 0.23 eV. By axis, it is first reached at 2.80 eV along a, 2.91 eV along b and 3.03 eV along c.", "Up to 10 eV, the mean ε₂, smoothed by 0.1 eV, has a peak of 7.4 at 7.5 eV.", "The mean index rises by 0.1187 from 656 to 486 nm, for an Abbe number of 10.7, which doesn't count, since the crystal absorbs at or near those wavelengths.", "Sunlight (AM1.5G) offers 5.2 mA/cm² above the band gap of 2.59 eV, of which a film 500 nm thick on a mirror, with no reflection at its front, absorbs 3.0. With only the radiative loss of a perfect absorber with that gap, a film's efficiency would be 6.2%.", "Spin–orbit coupling, which is left out, narrows the band gap by 0.07 eV, and may move the onsets by as much."]}, "run_times": {"this_property": ["HSE06 single point with band energies (16 atoms, 3×3×3 k-mesh, bands at 5 k-points): 35 s on 16 vCPUs (AMD EPYC).", "r²SCAN+rVV10 single point with independent-particle optics (16 atoms, 48 k-points, 211 bands, k·p interpolation between the k-points): 1.8 min on 4 vCPUs (AMD EPYC).", "r²SCAN+rVV10 single point with independent-particle optics (16 atoms, 48 k-points, 1 k-point for the optics, 71 empty bands): 63 s on 4 vCPUs (AMD EPYC).", "Together these used 21 vCPU-minutes."]}}